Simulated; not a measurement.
{"formula": "CrSn(SO4)2", "space_group": "C2/m", "property": "altermagnetism and spin splitting", "method": {"name": "r²SCAN+U (U = 1 eV on Cr)", "program": "dft", "known_error": "Its classing of a given order agreed with a second analysis for all 137 antiferromagnets in our tests, so it is as sure as the calculated order and structure."}, "notes": ["These values belong to the calculated collinear order, which may well not be the real one, and another order would have others.", "In the calculated order, spins are opposed in half of the Cr–Cr pairs at 4.96 Å and in all at 5.21 Å. The real crystal's pattern can be another.", "The values leave out spin–orbit coupling.", "The remaining notes are on the crystal's structure and ground state.", "In our tests on oxides, the gap in r²SCAN with a U missed measured ones by 0.5 eV on average, and was about as often too wide as too narrow.", "r²SCAN+U can choose the wrong magnetic order, or give one to a crystal that really has none."], "structure": {"cell": {"a": 8.439, "b": 5.21, "c": 7.381, "beta": 91.99}, "sites": [["Cr", "2a", 0, 0, 0], ["Sn", "2c", 0, 0, 0.5], ["S", "4i", 0.3705, 0, 0.7748], ["O", "4i", 0.26, 0, 0.9194], ["O", "4i", 0.2975, 0, 0.59], ["O", "8j", 0.0241, 0.2663, 0.2109]], "relaxed_in": "r²SCAN+U (U = 1 eV on Cr)", "starting_structure": "a calculated one from the Alexandria database"}, "values": {"is_altermagnet": false, "largest_spin_moment_within_a_sphere_μB": 3.23}, "ground_state": {"method": "r²SCAN+U", "program": "dft", "energy_above_hull_meV_per_atom": 171, "magnetic_order": "antiferromagnetic"}, "notes_on_the_results": {"notes": ["It isn't an altermagnet, since a translation takes one spin's atoms to the other's, which makes the two spins' bands the same at every k-point. None of the orders that were searched is one."]}}